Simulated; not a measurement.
{"formula": "CaS3O10", "space_group": "P2_1/c", "property": "relaxed structure and formation energy", "method": {"name": "r²SCAN", "program": "dft", "known_error": "On oxides and halides in our tests, it missed measured formation enthalpies by 0.07 eV per atom and volumes by 1% on average. Its competing phases and elements may have used one too. Put on one zero, their energies agreed within 0.13 meV per atom in nine of ten, but about one magnetic run in fifty ended in another state."}, "notes": ["A learned potential took the relaxation's first steps, and DFT finished it. No distortion of lower symmetry was looked for, except any that an order of spins or orbitals brings, so the crystal may be unstable against one.", "The hull is built from a list of measured and predicted phases of these elements, in the same method. Most of those were relaxed by a learned potential and then loosely by DFT, which in a few left the potential's cell as it was.", "A label such as S1 counts that element's sites, in the structure's order.", "The formation energy is relative to fcc Ca, orthorhombic S₈ and O₂ molecules.", "Our list of phases has no other structure of this formula, so none was compared.", "The gap in r²SCAN is typically 20 to 30% too narrow, by our tests."], "values": {"formation_energy_eV_per_atom": -1.71, "energy_above_hull_meV_per_atom": 0, "cohesive_energy_eV_per_atom": 4.52, "band_gap_eV": 5.98, "gap_is_direct": true, "least_direct_gap_eV": 5.98, "density_g_per_cm3": 2.55, "volume_Å3_per_atom": 13.76, "magnetic_order": "none", "dimensions_of_bonding": 3, "is_polar": false, "nearest_neighbours_Å": {"S–O": 1.43, "Ca–O": 2.38}, "neighbours": {"Ca": "8 O at 2.38 to 2.70 Å", "S1 and S2": "4 O (3 at 1.43 to 1.44 and 1 at 1.73 Å)", "S3": "4 O (2 at 1.43, 1 at 1.56 and 1 at 1.57 Å)", "O1, O2, O3, O4, O7, O9 and O10": "1 S at 1.43 to 1.44 Å and 1 Ca at 2.38 to 2.48 Å", "O5 and O8": "2 S at 1.56 to 1.73 Å (121 to 126° apart)", "O6": "1 S at 1.43 Å and 1 Ca at 2.70 Å"}, "lowest_mixture_of_other_formulas": [{"formula": "CaS2O7", "space_group": "P-1", "share_of_atoms": 0.714, "formation_energy_eV_per_atom": -1.92, "structure_is_by_analogy": true}, {"formula": "SO3", "space_group": "P2_1/c", "share_of_atoms": 0.286, "formation_energy_eV_per_atom": -1.117, "structure_is_from": "the Materials Project"}], "energy_above_that_mixture_meV_per_atom": -19}, "structure": {"cell": {"a": 8.425, "b": 9.075, "c": 12.935, "beta": 128.83}, "sites": [["Ca", "4e", 0.2259, 0.2253, 0.0228], ["S", "4e", 0.0556, 0.0763, 0.2128], ["S", "4e", 0.2961, 0.612, 0.1388], ["S", "4e", 0.3533, 0.6645, 0.502], ["O", "4e", 0.0078, 0.5759, 0.6728], ["O", "4e", 0.0918, 0.6552, 0.0795], ["O", "4e", 0.1182, 0.1609, 0.1497], ["O", "4e", 0.1646, 0.1045, 0.3511], ["O", "4e", 0.1784, 0.6497, 0.3488], ["O", "4e", 0.3196, 0.5644, 0.5716], ["O", "4e", 0.328, 0.0423, 0.6338], ["O", "4e", 0.3299, 0.6721, 0.0273], ["O", "4e", 0.4526, 0.6863, 0.26], ["O", "4e", 0.4608, 0.1578, 0.9793]], "relaxed_in": "r²SCAN", "before_relaxation": {"source": "a calculated one from the Materials Project", "space_group": "P2_1/c", "cell": {"a": 8.618, "b": 9.21, "c": 13.225, "beta": 129.17}, "sites": [["Ca", "4e", 0.2259, 0.2255, 0.0234], ["S", "4e", 0.0558, 0.0766, 0.2125], ["S", "4e", 0.295, 0.6136, 0.1388], ["S", "4e", 0.3508, 0.6667, 0.5008], ["O", "4e", 0.0024, 0.5739, 0.6723], ["O", "4e", 0.0934, 0.6587, 0.0785], ["O", "4e", 0.1233, 0.1563, 0.1521], ["O", "4e", 0.1606, 0.1058, 0.3485], ["O", "4e", 0.1733, 0.6556, 0.3493], ["O", "4e", 0.3205, 0.5654, 0.5696], ["O", "4e", 0.3239, 0.0397, 0.6328], ["O", "4e", 0.3323, 0.6715, 0.0301], ["O", "4e", 0.4509, 0.6858, 0.2595], ["O", "4e", 0.4697, 0.1615, 0.9846]]}}, "notes_on_the_results": {"notes": ["Through its 8 O, Ca shares corners with 8 S. Through their 4 O, S1 and S2 each share corners with 3 Ca and 1 S (S–O–S 121 to 126°). Through its 4 O, S3 shares corners with 2 Ca and 2 S (S–O–S 121 to 126°).", "The relaxed crystal is itself among the listed phases, one from the Materials Project, and the Materials Project or the COD lists a sample in its space group.", "No moments survive from a start with parallel spins.", "The band gap is direct, at Γ. The valence bands are as high at the zone-boundary point k = (0.5, 0, 0), to within 0.01 eV. Here k is in the reciprocal axes of the conventional cell."]}, "run_times": {"relaxation_and_ground_state": ["The learned potential PET-MAD, first guess at the structure, which DFT may not use (56 atoms): 21 s on 4 vCPUs (AMD EPYC).", "r²SCAN single point, 2 runs (56 atoms): 16 s (12 k-points, spin-polarised) and 23 s (54 k-points) on 16 vCPUs (AMD EPYC).", "r²SCAN relaxation (56 atoms, 12 k-points, 8 steps): 25 s on 16 vCPUs (AMD EPYC).", "r²SCAN single point with band energies, 2 runs (56 atoms, 12 k-points): 19 s (bands at 20 k-points) and 42 s (bands at 60 k-points) on 16 vCPUs (AMD EPYC).", "Together these used 35 vCPU-minutes."]}}